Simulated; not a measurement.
{"formula": "Mn3GeC", "space_group": "I4/mcm", "property": "magnetocrystalline anisotropy and orbital moments", "method": {"name": "r²SCAN with spin–orbit coupling, in the projected form, by second variation, summed by tetrahedra, without the spins' canting", "program": "dft", "known_error": "On 20 ferromagnetic metals in our tests, given their measured structures and orders, it had the measured easy direction for 16 and the anisotropy constant within a factor of two for 10, but another order can reverse its sign. r²SCAN has no unique form for spins that can tilt. On 60 random magnets with small cells, in the DFT code but with smearing, older PAW data and coarser k-meshes, the spin–orbit part in its multicollinear form, which we trust less, differed from the projected form's by a median of 21%, and had the other sign for 6."}, "notes": ["The anisotropy is for 0 K, and includes the dipolar energy. We haven't tested the orbital moments against measurements.", "The remaining notes are on the crystal's structure and ground state.", "r²SCAN can give a metal moments that are too large, or that the real one lacks, and can choose the wrong order."], "structure": {"cell": {"a": 5.28, "c": 8.344}, "sites": [["Mn", "4a", 0, 0, 0.25], ["Mn", "8h", 0.1727, 0.6727, 0], ["Ge", "4b", 0, 0.5, 0.25], ["C", "4c", 0, 0, 0]], "relaxed_in": "r²SCAN", "starting_structure": "a measured one from the Crystallography Open Database"}, "values": {"anisotropy_constant_MJ_per_m3": -0.11, "anisotropy_energy_meV_per_magnetic_atom": -0.013, "easy_plane_at_right_angles_to": "c", "direction_is_clear_of_the_k_point_error": true, "field_that_turns_it_out_of_the_plane_T": 1.3, "spin_magnetisation_T": 0.21, "orbital_moments_μB": {"spins along c": {"Mn1": 0.012, "Mn2": 0.018, "Ge": 0.003}, "spins along a": {"Mn1": 0.013, "Mn2": 0.015, "Ge": -0.001}}}, "ground_state": {"method": "r²SCAN", "program": "dft", "energy_above_hull_meV_per_atom": null, "magnetic_order": "ferrimagnetic"}, "notes_on_the_results": {"notes": ["In the calculated order, spins are parallel out to 2.76 Å, and opposed in all of the Mn1–Mn2 pairs at 2.86 Å and in none of the Mn1–Mn1 pairs at 3.73 Å. An element's sites are numbered as they come in the structure. The real crystal's pattern can be another.", "Spin–orbit coupling is added to the collinear state by second variation. In r²SCAN the spin moments within atomic spheres are Mn1 −3.01, Mn2 1.98, C −0.10 μB.", "The spins lie in the plane at right angles to c. Along c they cost 0.0131 meV per magnetic atom more, so K = −0.108 MJ/m³, to within about 0.023 from the k-points and how they are summed.", "In meV per magnetic atom, the energy along a less that along c is made of +0.034 from spin–orbit coupling in second variation with smearing, +0.006 from removing the smearing and −0.053 from the dipolar fields between the atoms (without a sample's shape). Half the change in each element's spin–orbit energy is Mn +0.009, Ge +0.024, C +0.000. That splits what two elements cause together equally between them, and would add up to the first part if second order were exact.", "Orbital moments are means over a site's atoms, projected on orthogonalised (Löwdin) atomic orbitals, in second variation, and positive where parallel to the atom's spin.", "As a magnet it has no easy axis, and so no magnetic hardness.", "The dipolar part is summed over the spin density of the run without spin–orbit coupling. It leaves out each atom's field on itself, taking an atom to be all the points that lie nearest to it. With touching spheres as the atoms, it would be −0.050 meV per magnetic atom, in place of −0.053.", "In its projected form, r²SCAN sees the spin density only along the direction that is being tested, so a tilt of the spins away from that direction has no exchange field. Symmetry lets the spins cant when they lie along some of these directions. The projected form leaves out the energy of that canting, which can exceed the whole anisotropy, and reverse its sign.", "The finest k-mesh has 2,744 points. The directions' energies are summed on it by tetrahedra, which have no smearing but converge more slowly with the k-mesh. The density, the spin and orbital moments and the elements' shares have a Gaussian smearing of 0.1 eV. The PAW data and the cutoff, of 528 eV, are the defaults of the DFT code.", "The remaining notes are on the crystal's structure and ground state.", "The energy above the hull isn't given."]}, "run_times": {"this_property": ["r²SCAN single point (10 atoms, 7×7×7 k-mesh, spin-polarised): 18 s on 4 vCPUs (Intel Xeon).", "NumPy and SciPy, dipolar sum over the spin density: 6 s on 4 vCPUs (Intel Xeon).", "r²SCAN single point with force-theorem magnetic anisotropy, continued from the converged state (10 atoms, 7×7×7 k-mesh, 14×14×14 k-mesh for the non-self-consistent bands, spin-polarised): 3.0 min on 4 vCPUs (Intel Xeon).", "Together these used 13 vCPU-minutes."]}}